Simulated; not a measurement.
{"material": "amorphous Ga₂₂Sb₆Te₇₂", "family": "selector and phase-change alloys", "design": {"base": "Te", "second": "Sb", "second_percent": 6, "third": "Ga", "third_percent": 22, "fourth": null, "fourth_percent": 0}, "nominal_atomic_percent": {"Ga": 22.0, "Sb": 6.0, "Te": 72.0}, "method": "One cell of this glass, which learned potentials quenched from the melt and DFT then relaxed. One cell's values scatter about the glass's. The melts were cooled under a load, which was chosen to bring six trial glasses near their measured densities. So fast a quench leaves more disorder than a real glass has, and the composition may really crystallise or unmix. The cells were relaxed in r²SCAN+rVV10 at one k-point, without spin, first by VASP and then more tightly by our DFT code, which moved this cell's atoms by up to 1.29 Å. The density, the neighbours, the spectrum and HSE06's levels are our DFT code's, of the cells as it left them. The moduli, the formation energy and any dielectric constant are VASP's, of the cells as VASP had left them. A cell counts as relaxed if no force is over 0.15 eV/Å. A learned potential proposes how the ions follow a strain or a field, and directions in which it slides are pinned. That can leave one cell's modulus a fifth too high. The moduli are Voigt's averages, an upper bound. Neighbours are counted within 0.4 Å of the sum of their covalent radii but not across four-membered rings, and their means are over the atoms. The mean bond length averages each kind of bond's median. The formation energy is from the elements' crystals and molecules, whose runs had their own cutoff and k-meshes, with no correction. The electrons' responses are plain r²SCAN's. The spectrum is our DFT code's, of independent electrons on a 2×2×2 mesh, with the empty bands raised by HSE06's shift. Tauc's line is fitted where α is 100,000 to 400,000 per cm. The index is at 1550 nm, from that spectrum alone. The index leaves out the defects' absorption, below the Tauc gap or under 0.25 eV in r²SCAN. From that cut up to the foot of the range of Tauc's fit, or to 0.2 eV above the cut if that is higher, ε₂ is capped by a curve of Tauc's form, (1 − cut/E)², which is scaled to meet the spectrum there, so that ε₂ falls to zero with no step. That shape is a choice. The cut, and the share of ε₂ that the cap keeps, are the whole glass's. A nearly gapless cell's index can be a fifth from the others'. In plain r²SCAN this cell's gap is 0.56 eV at Γ, but 0.50 eV on the spectrum's mesh, so a gap at Γ overstates its band gap.", "check_against_measurements": {"summary": "Against measurements on chalcogenide films and glasses, this method's mean error, and its root-mean-square error in a change, were: density 3% low and 4% (32 cases, and 1 with no value); Young's modulus 14% low and 20% (32 cases); index 7% high and 11% (18 cases); dielectric constant κ 4% high and 24% (8 cases, and 2 with no value); Tauc gap 22% low and 29% (27 cases). Over amorphous materials of all sorts, they were 1% high and 2% for 50 bond lengths, and 1% high and 13% for 53 coordination numbers. Between like materials the Tauc gap did no better than predicting no change. There were too few cases to judge dielectric constant κ. No formation energy or thermal conductivity was compared. The check didn't have the cap on the spectrum, or our DFT code's relaxation, spectra and levels, so the errors with those are untested.", "properties": {"density": {"bar": "met", "least_change_taken_as_resolved": "10%"}, "Young's modulus": {"bar": "missed, with an error in a change of 20%, against a bar of 13% and 44% for predicting no change", "least_change_taken_as_resolved": "22%"}, "refractive index": {"bar": "missed, with an error in a change of 11%, against a bar of 3.5% and 22% for predicting no change", "least_change_taken_as_resolved": "13%"}, "mean bond length": {"bar": "missed, with an error in a change of 2.7% among films, against a bar of 2% and 22% for predicting no change", "least_change_taken_as_resolved": "4%"}, "mean coordination number": {"bar": "missed, with an error in a change of 13% (15% among films), against a bar of 10% and 69% for predicting no change", "least_change_taken_as_resolved": "17%"}}, "failed": {"Tauc gap, between like materials": "an error in a change of 29%, against a bar of 9% and 24% for predicting no change"}}, "atoms_in_the_cell": {"Ga": 22, "Sb": 6, "Te": 72}, "density_g_per_cm3": 5.417, "youngs_modulus_gpa": null, "mean_coordination": 2.78, "mean_bond_length_angstrom": 2.717, "formation_energy_ev_per_atom": -0.126, "refractive_index": 3.736, "tauc_gap_ev": 0.854, "bulk_modulus_gpa": null, "shear_modulus_gpa": null, "hse06_gap_between_levels_at_gamma_ev": 0.863, "failures": ["It gave no response to a field. As VASP had left it, its gap in r²SCAN is under 0.25 eV, which is too narrow for a finite field."], "structure_from_the_learned_potential": {"cubic_cell_side_angstrom": 15.091, "positions_angstrom": {"Ga": [[10.479, 4.545, 12.925], [14.166, 14.812, 6.863], [7.125, 0.172, 4.516], [11.824, 5.731, 1.626], [6.663, 8.32, 13.941], [4.611, 14.866, 1.864], [12.97, 4.276, 9.797], [13.738, 4.232, 13.829], [3.221, 7.844, 13.054], [1.471, 9.526, 1.266], [1.204, 2.02, 4.817], [9.054, 12.391, 5.8], [5.61, 0.895, 10.894], [6.443, 13.096, 7.959], [12.603, 7.325, 7.645], [0.175, 8.513, 5.037], [8.643, 7.312, 2.701], [12.366, 12.881, 13.348], [8.636, 0.244, 8.238], [9.041, 11.427, 13.021], [1.323, 2.699, 0.021], [14.522, 13.054, 10.34]], "Sb": [[6.12, 5.177, 0.918], [1.905, 10.137, 10.328], [5.957, 6.732, 4.991], [1.321, 2.346, 11.229], [10.255, 12.472, 1.787], [10.326, 8.097, 11.347]], "Te": [[9.924, 1.062, 10.332], [9.055, 12.754, 8.422], [13.166, 10.73, 14.801], [5.303, 6.237, 13.046], [2.294, 13.548, 1.662], [7.703, 4.961, 3.596], [2.681, 10.152, 7.339], [5.604, 9.569, 7.604], [10.803, 14.169, 4.974], [12.927, 6.877, 10.204], [2.668, 11.012, 3.159], [14.269, 10.443, 10.706], [4.599, 4.413, 6.253], [5.542, 7.373, 9.333], [9.512, 9.929, 5.181], [10.847, 5.635, 6.467], [1.918, 13.335, 9.505], [4.58, 7.031, 2.501], [4.911, 1.403, 3.989], [7.219, 9.328, 3.577], [0.827, 11.048, 14.309], [12.115, 6.309, 14.09], [8.033, 0.282, 2.071], [2.198, 0.521, 13.884], [8.37, 6.794, 0.135], [9.47, 9.118, 8.816], [6.019, 0.596, 8.261], [14.302, 14.403, 12.592], [7.101, 3.866, 7.544], [15.07, 13.047, 5.106], [8.329, 6.416, 7.561], [5.315, 10.024, 0.274], [12.441, 2.88, 11.98], [10.978, 3.404, 8.292], [3.23, 3.288, 1.714], [9.711, 10.247, 0.168], [4.732, 1.366, 14.796], [11.109, 11.71, 11.42], [3.024, 0.854, 6.277], [9.21, 1.228, 5.828], [10.436, 3.516, 1.877], [7.753, 2.389, 11.484], [8.945, 5.655, 11.17], [12.614, 13.884, 8.691], [4.029, 2.97, 10.812], [3.248, 6.103, 8.558], [13.948, 2.693, 0.879], [0.402, 0.156, 3.05], [11.117, 7.675, 3.157], [14.431, 8.491, 2.568], [6.436, 12.795, 5.298], [11.897, 9.845, 7.603], [13.754, 1.876, 5.426], [1.715, 7.384, 10.895], [14.608, 6.376, 6.324], [10.732, 14.35, 14.812], [7.63, 9.536, 11.842], [0.366, 3.946, 8.955], [14.394, 5.547, 2.106], [5.316, 11.701, 9.803], [2.166, 7.219, 0.237], [1.094, 0.67, 8.451], [6.521, 13.091, 1.528], [13.028, 11.995, 2.19], [3.86, 10.408, 12.995], [14.862, 10.588, 6.662], [1.184, 4.55, 13.147], [1.969, 4.406, 4.077], [2.843, 8.511, 4.935], [5.38, 13.655, 12.04], [8.123, 13.875, 13.215], [9.138, 2.966, 14.546]]}}, "structure_relaxed_by_dft": {"cubic_cell_side_angstrom": 15.198, "positions_angstrom": {"Ga": [[10.653, 4.614, 13.024], [14.247, 15.073, 6.776], [7.1, 15.15, 4.476], [11.932, 5.638, 1.682], [6.738, 8.282, 13.953], [4.609, 14.703, 1.852], [13.04, 4.284, 9.988], [13.939, 4.275, 13.934], [3.267, 8.095, 13.177], [1.301, 9.693, 1.418], [1.353, 1.978, 4.766], [9.084, 12.354, 5.97], [5.614, 0.865, 10.869], [6.413, 13.206, 8.062], [12.73, 7.507, 8.042], [15.134, 8.823, 5.049], [8.51, 7.086, 2.669], [12.552, 12.878, 13.296], [8.647, 0.25, 8.272], [9.173, 11.596, 13.249], [1.64, 3.079, 0.039], [14.444, 13.194, 10.155]], "Sb": [[6.975, 4.612, 0.175], [1.774, 10.385, 10.521], [5.751, 7.188, 5.462], [1.326, 2.312, 11.326], [10.444, 12.634, 1.876], [10.288, 8.273, 11.595]], "Te": [[9.893, 1.378, 10.259], [9.016, 12.862, 8.567], [13.191, 10.772, 14.873], [5.266, 6.493, 12.718], [2.203, 13.554, 1.51], [7.232, 4.806, 3.009], [2.488, 10.454, 7.387], [5.498, 9.355, 7.381], [10.763, 14.188, 5.014], [12.995, 6.866, 10.516], [2.643, 11.227, 3.09], [14.233, 10.573, 10.516], [4.688, 4.681, 7.069], [5.414, 7.821, 9.845], [9.665, 9.879, 5.435], [11.956, 5.602, 6.394], [1.725, 13.324, 9.218], [4.494, 6.675, 1.515], [4.877, 1.198, 3.941], [7.278, 9.188, 3.699], [0.756, 10.945, 14.379], [12.258, 6.291, 14.297], [8.032, 15.117, 2.02], [2.375, 0.769, 14.228], [8.604, 6.912, 15.18], [9.508, 8.723, 8.934], [6.044, 0.632, 8.266], [14.549, 14.29, 12.545], [7.262, 4.335, 7.985], [15.188, 13.289, 5.017], [8.296, 6.275, 6.243], [5.47, 9.592, 0.658], [12.538, 2.855, 12.173], [11.231, 3.502, 8.245], [3.553, 3.808, 1.793], [9.745, 10.401, 0.315], [5.053, 1.013, 14.877], [11.119, 11.719, 11.504], [3.058, 0.79, 6.3], [9.174, 1.11, 5.78], [10.866, 3.228, 1.893], [7.652, 2.457, 11.527], [8.999, 5.73, 11.399], [12.6, 14.135, 8.539], [4.034, 2.951, 10.961], [3.26, 6.274, 9.136], [14.385, 2.879, 0.926], [0.401, 0.229, 3.0], [10.979, 7.491, 3.168], [14.311, 8.651, 2.602], [6.482, 12.731, 5.423], [11.77, 9.94, 7.818], [13.973, 2.051, 5.297], [1.479, 7.737, 11.327], [14.712, 6.55, 6.426], [10.939, 14.397, 14.828], [7.688, 9.765, 12.042], [0.318, 3.913, 9.113], [14.502, 5.677, 2.194], [5.17, 11.929, 9.934], [2.116, 7.37, 0.285], [1.058, 0.72, 8.463], [6.461, 12.868, 1.644], [13.287, 12.191, 2.074], [3.956, 10.576, 13.682], [14.8, 10.857, 6.708], [1.239, 4.651, 13.085], [2.169, 4.384, 4.107], [2.503, 8.461, 5.334], [5.416, 13.75, 12.07], [8.471, 14.106, 13.428], [9.379, 2.954, 14.8]]}}, "structure_as_vasp_had_left_it": {"cubic_cell_side_angstrom": 15.131, "positions_angstrom": {"Ga": [[10.499, 4.516, 12.903], [14.153, 15.009, 6.788], [7.093, 0.035, 4.487], [11.86, 5.657, 1.607], [6.847, 8.208, 13.856], [4.503, 14.841, 1.882], [12.913, 4.27, 9.728], [13.791, 4.242, 13.754], [3.339, 7.854, 13.204], [1.437, 9.639, 1.492], [1.278, 2.155, 4.843], [9.112, 12.328, 5.937], [5.611, 0.91, 10.915], [6.439, 13.126, 8.03], [12.552, 7.336, 7.585], [0.215, 8.495, 5.094], [8.7, 7.249, 2.736], [12.505, 12.806, 13.381], [8.633, 0.246, 8.251], [9.141, 11.489, 13.081], [1.398, 2.744, 15.089], [14.453, 13.09, 10.17]], "Sb": [[6.279, 5.043, 0.672], [1.833, 10.205, 10.494], [6.046, 6.909, 5.272], [1.265, 2.33, 11.23], [10.296, 12.549, 1.881], [10.503, 8.107, 11.475]], "Te": [[9.896, 1.16, 10.313], [9.028, 12.798, 8.534], [13.14, 10.681, 14.956], [5.37, 6.205, 12.99], [2.167, 13.563, 1.587], [7.505, 4.992, 3.559], [2.585, 10.421, 7.356], [5.586, 9.595, 7.555], [10.798, 14.146, 4.997], [12.972, 6.878, 10.142], [2.735, 11.212, 3.18], [14.212, 10.46, 10.498], [4.574, 4.484, 6.517], [5.457, 7.552, 9.43], [9.703, 9.858, 5.404], [10.742, 5.741, 6.361], [1.78, 13.247, 9.207], [4.766, 7.232, 1.991], [4.907, 1.346, 4.008], [7.296, 9.259, 3.64], [0.776, 10.835, 14.396], [12.127, 6.261, 14.118], [8.014, 0.104, 2.018], [2.244, 0.521, 13.906], [8.507, 6.766, 0.126], [9.58, 9.204, 9.05], [6.021, 0.628, 8.286], [14.473, 14.248, 12.554], [7.043, 3.883, 7.795], [0.007, 13.274, 5.007], [8.127, 6.481, 7.47], [5.621, 9.894, 0.365], [12.472, 2.869, 11.934], [10.885, 3.51, 8.212], [3.327, 3.346, 1.674], [9.789, 10.293, 0.204], [4.793, 1.265, 14.833], [11.18, 11.726, 11.454], [3.003, 0.878, 6.311], [9.183, 1.144, 5.772], [10.415, 3.457, 1.881], [7.71, 2.445, 11.523], [9.001, 5.736, 11.168], [12.566, 14.019, 8.578], [3.985, 2.97, 10.86], [3.27, 6.084, 8.661], [14.01, 2.702, 0.771], [0.354, 0.329, 3.079], [11.184, 7.659, 3.087], [14.511, 8.468, 2.631], [6.504, 12.701, 5.371], [11.88, 9.915, 7.6], [13.819, 2.08, 5.368], [1.632, 7.51, 11.248], [14.433, 6.309, 6.157], [10.853, 14.338, 14.823], [7.725, 9.594, 11.867], [0.298, 3.892, 8.922], [14.458, 5.401, 1.971], [5.227, 11.817, 9.898], [2.389, 7.251, 0.525], [1.037, 0.717, 8.477], [6.391, 13.026, 1.633], [13.119, 12.08, 2.256], [3.905, 10.445, 13.361], [14.891, 10.676, 6.575], [1.195, 4.588, 13.116], [2.152, 4.511, 4.071], [2.842, 8.507, 5.229], [5.41, 13.716, 12.086], [8.344, 13.971, 13.335], [9.084, 2.979, 14.559]]}}, "notes_on_the_results": {"why_null": "Values of youngs_modulus_gpa, bulk_modulus_gpa and shear_modulus_gpa that aren't known to be sound are left out."}, "run_times": ["melt and quench on a learned NEP in LAMMPS, and an anneal on PET-MAD-S 1.6, 6 runs (100 atoms): 930 to 1,132 s each on 4 vCPUs (AMD EPYC).", "r²SCAN+rVV10 relaxation in our DFT code, 6 runs (100 atoms): 55 to 686 s each on 8 vCPUs (AMD EPYC, Intel Xeon).", "r²SCAN optical spectrum and HSE06 levels in our DFT code, 6 runs (100 atoms): 130 to 210 s each on 16 vCPUs (AMD EPYC, Intel Xeon)."]}